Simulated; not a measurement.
{"formula": "Mg3Pt5", "space_group": "Cmmm", "property": "optical response and colour of a metal", "method": {"name": "r²SCAN", "program": "dft", "known_error": "In our tests on 21 metals, its reflectance near 633 nm missed the measured one by 4 percentage points in the median, but by 19 to 28 in copper, TiN and AuAl₂, and in an earlier test by 38 in VN."}, "notes": ["The spectrum is that of independent particles, without local fields or spin–orbit coupling. The free electrons' damping isn't calculated, but taken as 0.1 eV. The transitions between bands are smeared by 0.1 eV, and their lifetimes, which would smooth peaks and dips, are left out.", "A reflectance is a flat surface's at normal incidence, and the colour is that of its mirror reflection in daylight. They and ε are means over polarisations. The film is free-standing and has that mean ε, and the sunlight is AM1.5G. The sphere is far smaller than the wavelength, and a value for a range is a mean over photon energy.", "The lowest plasmon is taken as the first energy at which ε₁ rises through zero with an ε₂ under 2, or under 5 if that zero is sharp. The strongest peak of energy loss can lie far higher. Over 8 eV ε₁ often grazes zero, so the plasmon can be many eV wide, and another zero could have counted. Its energy hasn't been tested against measurement."], "values": {"unscreened_plasma_energy_of_free_electrons_eV": 5.07, "least_unscreened_plasma_energy_over_polarisations_eV": 4.81, "polarisation_of_plasmon_and_onset": "along b", "lowest_plasmon_eV": 19.32, "interband_onset_eV": null, "reflectance_percent": {"450 nm": 60, "550 nm": 58, "633 nm": 60, "650 nm": 60}, "permittivity_at_633_nm": {"ε1": -5.7, "ε2": 20}, "interband_ε2": {"0.5 eV": 66, "0.75 eV": 62, "1 eV": 48, "1.25 eV": 32, "1.5 eV": 23, "2 eV": 20, "3 eV": 11, "5 eV": 5.6}, "plasmonic_quality_−ε1/ε2_at_633_nm": 0.29, "colour_CIELAB": {"L*": 81, "a*": 1, "b*": -1, "C*": 2}, "sunlight_absorbed_by_an_opaque_piece_percent": 34, "daylight_through_a_10_nm_film_percent": 23, "width_of_hyperbolic_range_eV": 0.0, "absorption_of_a_small_sphere_in_water_um2_per_um3": {"400 to 700 nm": 16, "700 to 1350 nm": 4.5}, "mean_interband_ε2_from_800_to_2500_nm": 45}, "structure": {"cell": {"a": 7.599, "b": 7.963, "c": 4.056}, "sites": [["Mg", "2a", 0, 0, 0], ["Mg", "4j", 0, 0.2705, 0.5], ["Pt", "2b", 0.5, 0, 0], ["Pt", "4e", 0.25, 0.25, 0], ["Pt", "4h", 0.2331, 0, 0.5]], "relaxed_in": "r²SCAN", "starting_structure": "a calculated one from the Alexandria database"}, "ground_state": {"method": "r²SCAN", "program": "dft", "energy_above_hull_meV_per_atom": 1, "magnetic_order": "none"}, "notes_on_the_results": {"notes": ["The free electrons' plasma energy is 5.07 eV (5.0 along a, 5.4 along b and 4.8 along c). The plasmon is given for light polarised along b, where the crystal conducts best. That polarisation's ε₁ first rises through zero at 8.35 eV, but with an ε₂ of 3.1 that is too damped to count as a plasmon. With such a loss a zero counts only if its width is under a fifth of its energy, and this one's width is more than that energy. The lowest zero that is sharp, or has little loss, is the plasmon at 19.32 eV.", "For light polarised along b, the ε₂ of the transitions between bands is already over 1 at 0.3 eV, the lowest energy that is looked at, so no onset is given. A clear window, in which it stays under 1 just above the plasmon, is looked for only where the plasmon lies under 5 eV.", "At 633 nm, depending on the polarisation, it reflects 61% along a, 58% along b and 60% along c, a contrast of 3 points.", "The absorption of a small sphere of it in water has no strong, clear peak between 0.5 and 5 eV, but rises to 78 μm² per μm³ by 5 eV. The sphere's plasmon needs ε₁ near −3.5 and a small ε₂.", "From 5.48 eV to 5.71 eV, ε₁ is negative for one polarisation and positive for another. But to count as hyperbolic it has to be larger in size than ε₂ in both, and no such range is 0.05 eV wide. Within that stretch it comes nearest at 5.60 eV, where ε is 0.18 + 5.9i along a, −1.2 + 5.7i along b and −0.85 + 4.9i along c."]}, "run_times": {"this_property": ["r²SCAN single point with independent-particle optics (8 atoms, 512 k-points, 125 bands, k·p interpolation between the k-points): 1.7 min on 4 vCPUs (AMD EPYC)."]}}